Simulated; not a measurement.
{"formula": "Mg2SeS", "space_group": "P3m1", "property": "refractive index and optical absorption", "method": {"name": "r²SCAN by independent particles, moved to HSE06's gap, without excitons, local fields, phonons or spin–orbit coupling", "program": "dft", "known_error": "In our tests on 54 crystals with direct gaps over 1.2 eV, it missed the refractive index measured below the gap by 3% on average, while Abbe numbers were about a quarter too high, and absorption near the edge was often only half the measured."}, "notes": ["The onsets share the error of HSE06's gap. In our tests on 150 semiconductors to which it gave 1 to 4 eV, HSE06 missed the measured gap by 0.3 eV on average, and was up to about 1 eV too narrow in ionic ones.", "The remaining notes are on the crystal's structure and ground state.", "The gap in r²SCAN is typically 20 to 30% too narrow, by our tests."], "caution": "Some of these results are doubtful; see the notes after them.", "structure": {"cell": {"a": 4.123, "c": 6.64}, "sites": [["Mg", "1a", 0, 0, 0], ["Mg", "1b", "1/3", "2/3", 0.4769], ["Se", "1a", 0, 0, 0.6111], ["S", "1b", "1/3", "2/3", 0.1073]], "relaxed_in": "r²SCAN", "starting_structure": "a calculated one from the Open Quantum Materials Database"}, "values": {"refractive_index_at_long_wavelengths": 2.03, "electronic_permittivity": 4.12, "refractive_index_at_589_nm": 2.1, "refractive_index_at_589_nm_by_polarisation": {"across c": 2.09, "along c": 2.11}, "birefringence_at_long_wavelengths": 0.019, "birefringence_at_589_nm": 0.022, "abbe_number": 21, "onset_of_direct_absorption_at_1_per_μm_eV": 3.93, "onset_above_band_gap_eV": 0.07, "onset_of_direct_absorption_at_10_per_μm_eV": 5.26, "direct_absorption_at_589_nm_per_μm": 0, "efficiency_of_an_ideal_solar_cell_0.5_μm_thick_by_direct_absorption_percent": 0.1}, "ground_state": {"method": "r²SCAN", "program": "dft", "energy_above_hull_meV_per_atom": 21, "magnetic_order": "none"}, "notes_on_the_results": {"notes": ["Every transition is moved up by 0.32 eV, which makes the least direct gap 3.86 eV, as in HSE06. That is also its band gap.", "The transition across r²SCAN's least direct gap, at Γ, is allowed: its Kane energy 2|p|²/m is 4.53 eV, as a mean over polarisations (6.8 across c and 0.00 along c). That is summed over the 2 transitions within about 0.03 eV of the lowest.", "Some polarisation reaches 1 per μm at 3.89 eV, and at 4.03 eV all of them do, a spread of 0.14 eV. By axis, it is first reached at 3.89 eV across c and 4.03 eV along c.", "Up to 11 eV, the mean ε₂, smoothed, has peaks of 10 at 6.6 eV and 7.9 at 8.6 eV.", "Spin–orbit coupling, which is left out, narrows the least direct gap by 0.13 eV, and may move the onsets by as much."]}, "run_times": {"this_property": ["HSE06 single point with band energies (4 atoms, 75 k-points, bands at 1 k-point): 9 s on 16 vCPUs (AMD EPYC).", "r²SCAN single point with independent-particle optics, 2 runs (4 atoms, 240 k-points): 6 s (1 k-point for the optics, 10 empty bands) and 31 s (19 empty bands) on 4 vCPUs (AMD EPYC).", "Together these used 4.9 vCPU-minutes."]}}